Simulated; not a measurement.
{"series": "Binding of C₂H₃O₂⁻, to give Co(II) with n × acetate, at a net charge of +2 − n", "what_changes": "the number of ligands, n", "about": "These values are gathered from the members' own records, and the series may have further members that aren't given here. A pair of members is compared in the methods that have both. The methods disagree on it if two put it in opposite orders, each by more than any stated margin, and it's otherwise too close to tell if one is within that margin. Signs are counted likewise. A percentage is null where the mean size is within the margin. Agreement between methods doesn't show that they're right.", "quantities": [{"quantity": "log₁₀ K of binding, with 12 outer waters", "methods_and_checks": ["Single points in def2-TZVPD and SMD water, with any CCSD(T) in a local approximation (DLPNO) and near its basis limit, on B3LYP-D4's structures and vibrations of the lowest forms that a learned potential proposed, at 25 °C. Any CCSD(T) has ωB97M-V's outer waters. All methods share their arrangements, which scatter by about 6 kJ/mol a solute, so small differences between members may be chance. Against 553 binding constants that were measured, or follow from measured constants, ωB97M-V's values with 12 outer waters were 2.5 powers of ten off on average (50% of their mean size), with a mean error of +1.8. The other methods' average misses were: PBE0-D3(BJ) 3.3, r²SCAN-D4 2.9, CCSD(T) 2.5 (on 131). Between like-charged cases that differ only in the ion or the ligand, the 2741 changes were off by 67% of their measured mean size, and 92% of the 1754 of a power of ten or more had the right sign. Within one oxidation state, the 2708 changes were off by 67% of their measured mean size, and 92% of the 1736 of a power of ten or more had the right sign. The check of ωB97M-V, whose marks were 2 powers of ten, 50% and 85%, was missed."], "members": [{"member": "n = 1", "note": "[Co(H₂O)₆]²⁺ + C₂H₃O₂⁻ ⇌ [Co(C₂H₃O₂)(H₂O)₅]⁺ + H₂O.", "ωB97M-V": 2.6, "PBE0-D3(BJ)": 2.9, "r²SCAN-D4": 2.8}, {"member": "n = 2", "note": "[Co(C₂H₃O₂)(H₂O)₅]⁺ + C₂H₃O₂⁻ ⇌ [Co(C₂H₃O₂)₂(H₂O)₄] + H₂O.", "ωB97M-V": 2.1, "PBE0-D3(BJ)": 2.5, "r²SCAN-D4": 2.3}, {"member": "n = 3", "note": "[Co(C₂H₃O₂)₂(H₂O)₄] + C₂H₃O₂⁻ ⇌ [Co(C₂H₃O₂)₃(H₂O)₃]⁻ + H₂O.", "ωB97M-V": 1.6, "PBE0-D3(BJ)": 1.7, "r²SCAN-D4": 1.4}], "agreement": {"margin": 0.5, "all methods": {"on_each_member's_sign": {"agree": 3, "disagree": 0}, "on_each_pair's_order": {"agree": 1, "disagree": 0, "too_close_to_tell": 2}}, "PBE0-D3(BJ) against ωB97M-V": {"on_each_member's_sign": {"agree": 3, "disagree": 0}, "on_each_pair's_order": {"agree": 1, "disagree": 0, "too_close_to_tell": 2}, "mean_difference": 0.267, "mean_absolute_difference_as_percent_of_the_mean_size": 12.7, "mean_absolute_difference_in_changes_between_members_as_percent_of_their_mean_size": 30.0}, "r²SCAN-D4 against ωB97M-V": {"on_each_member's_sign": {"agree": 3, "disagree": 0}, "on_each_pair's_order": {"agree": 1, "disagree": 0, "too_close_to_tell": 2}, "mean_difference": 0.0667, "mean_absolute_difference_as_percent_of_the_mean_size": 9.5, "mean_absolute_difference_in_changes_between_members_as_percent_of_their_mean_size": 40.0}}}, {"quantity": "log₁₀ K of binding, with no outer waters", "methods_and_checks": ["Single points in def2-TZVPD and SMD water, with any CCSD(T) in a local approximation (DLPNO) and near its basis limit, on B3LYP-D4's structures and vibrations of the lowest forms that a learned potential proposed, at 25 °C. Each species' form was chosen by ωB97M-V, allowing for outer waters, and so needn't be its lowest without them, or in another method. Against 553 binding constants that were measured, or follow from measured constants, ωB97M-V's values with no outer waters were 9.3 powers of ten off on average (185% of their mean size), with a mean error of +9.3. The other methods' average misses were: PBE0-D3(BJ) 10.0, r²SCAN-D4 10.1, LC-ωPBE-D3(BJ) 10.4, CCSD(T) 9.1 (on 188). Between like-charged cases that differ only in the ion or the ligand, the 2741 changes were off by 121% of their measured mean size, and 93% of the 1754 of a power of ten or more had the right sign. Within one oxidation state, the 2708 changes were off by 120% of their measured mean size, and 93% of the 1736 of a power of ten or more had the right sign. The check of ωB97M-V, whose marks were 2 powers of ten, 50% and 85%, was missed."], "members": [{"member": "n = 1", "note": "[Co(H₂O)₆]²⁺ + C₂H₃O₂⁻ ⇌ [Co(C₂H₃O₂)(H₂O)₅]⁺ + H₂O.", "ωB97M-V": 7.4, "PBE0-D3(BJ)": 7.7, "r²SCAN-D4": 8.4, "LC-ωPBE-D3(BJ)": 7.3}, {"member": "n = 2", "note": "[Co(C₂H₃O₂)(H₂O)₅]⁺ + C₂H₃O₂⁻ ⇌ [Co(C₂H₃O₂)₂(H₂O)₄] + H₂O.", "ωB97M-V": 5.0, "PBE0-D3(BJ)": 4.9, "r²SCAN-D4": 5.9, "LC-ωPBE-D3(BJ)": 4.6}, {"member": "n = 3", "note": "[Co(C₂H₃O₂)₂(H₂O)₄] + C₂H₃O₂⁻ ⇌ [Co(C₂H₃O₂)₃(H₂O)₃]⁻ + H₂O.", "ωB97M-V": 4.1, "PBE0-D3(BJ)": 4.5, "r²SCAN-D4": 5.1, "LC-ωPBE-D3(BJ)": 4.2}], "agreement": {"margin": 0.5, "all methods": {"on_each_member's_sign": {"agree": 3, "disagree": 0}, "on_each_pair's_order": {"agree": 2, "disagree": 0, "too_close_to_tell": 1}}, "PBE0-D3(BJ) against ωB97M-V": {"on_each_member's_sign": {"agree": 3, "disagree": 0}, "on_each_pair's_order": {"agree": 2, "disagree": 0, "too_close_to_tell": 1}, "mean_difference": 0.2, "mean_absolute_difference_as_percent_of_the_mean_size": 4.8, "mean_absolute_difference_in_changes_between_members_as_percent_of_their_mean_size": 15.2}, "r²SCAN-D4 against ωB97M-V": {"on_each_member's_sign": {"agree": 3, "disagree": 0}, "on_each_pair's_order": {"agree": 3, "disagree": 0}, "mean_difference": 0.967, "mean_absolute_difference_as_percent_of_the_mean_size": 17.6, "mean_absolute_difference_in_changes_between_members_as_percent_of_their_mean_size": 3.0}, "LC-ωPBE-D3(BJ) against ωB97M-V": {"on_each_member's_sign": {"agree": 3, "disagree": 0}, "on_each_pair's_order": {"agree": 2, "disagree": 0, "too_close_to_tell": 1}, "mean_difference": -0.133, "mean_absolute_difference_as_percent_of_the_mean_size": 3.6, "mean_absolute_difference_in_changes_between_members_as_percent_of_their_mean_size": 15.2}}}, {"quantity": "the product's shortest bond from the centre to that ligand, in Å", "methods_and_checks": ["B3LYP-D4 in C-PCM water, with no outer waters. Each species' form was chosen by ωB97M-V, allowing for outer waters, and so needn't be its lowest without them, or in another method."], "members": [{"member": "n = 1", "note": "In [Co(C₂H₃O₂)(H₂O)₅]⁺.", "B3LYP-D4": 2.058}, {"member": "n = 2", "note": "In [Co(C₂H₃O₂)₂(H₂O)₄].", "B3LYP-D4": 2.061}, {"member": "n = 3", "note": "In [Co(C₂H₃O₂)₃(H₂O)₃]⁻.", "B3LYP-D4": 2.099}]}]}